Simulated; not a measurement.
{"formula": "La4Au2In5", "space_group": "P2/m", "property": "orbital make-up of the electronic states", "method": {"name": "r²SCAN, with Löwdin's projections of the states", "program": "our DFT code", "known_error": "In our tests on 61 crystals, our DFT code and VASP agreed within 0.05 eV on a centre and 1 point on a share nine times in ten, but another choice of orbitals often changes a share by 10 to 60% of itself, and typically moves a centre by 0.1 eV, or by 0.3 for an early metal's d and 0.7 for a metal's p."}, "notes": ["Our DFT code projects the states on free atoms' orbitals, made orthogonal by Löwdin's method, and our own script averages over energy, so counts and shares are approximate.", "A shell's centre is the mean energy of the middle 80% of its filled states, over all its element's atoms, and its marks are the means around their 10% and 90% points. Its count includes its share of the bonds, so a formally empty shell has one too.", "Energies are from the Fermi level, and states are counted down to −12 eV, or −17 for La 5d, In 5s and In 5p. A shell may have gaps between its marks, so its centre is a mean and needn't be a level. Weight in a distant band can pull a mark far out, and the centre too.", "Densities of states are of both spins, and are converged to about 5%, except beside narrow peaks and in dips. Those at the Fermi level are averaged over about 0.1 eV, so beside a steep edge they take in its tail.", "The rest of the states lies in shells that aren't named, such as most elements' outer s, or in no orbital, as between the atoms. Most metals' empty p shells aren't projected on, so their neighbours' counts and shares take in part of that weight.", "The d shell of La is wide enough to take in part of the neighbours' states, so its weight in the filled states and at the Fermi level can be too high.", "The f shell of La is empty in the free atom, so its count is mixed in from other states, and its weight in the filled states and at the Fermi level depends much on the projection.", "These states are calculated without spin–orbit coupling, which would split Au 5d and In 5p."], "values": {"filled_shells": {"La 5d": {"electrons_per_atom": 2.2, "centre_eV": -2.17, "lower_mark_eV": -5.7, "upper_mark_eV": -0.2}, "La 4f": {"electrons_per_atom": 0.2, "centre_eV": -1.5, "lower_mark_eV": -5.1, "upper_mark_eV": -0.1}, "Au 5d": {"electrons_per_atom": 9.5, "centre_eV": -5.03, "lower_mark_eV": -5.8, "upper_mark_eV": -4.2}, "In 5s": {"electrons_per_atom": 1.2, "centre_eV": -5.29, "lower_mark_eV": -7.3, "upper_mark_eV": -2.6}, "In 5p": {"electrons_per_atom": 2.0, "centre_eV": -1.98, "lower_mark_eV": -5.7, "upper_mark_eV": -0.4}}, "states_at_the_fermi_level_per_eV_per_atom": 0.74, "mean_states_per_eV_per_atom_in_ranges_from_the_fermi_level": {"−1.5 to 0 eV": 0.67, "−0.3 to 0 eV": 0.76, "0 to 0.3 eV": 0.78, "0 to 1.5 eV": 0.7}, "shares_at_the_fermi_level_percent": {"La 5d": 50, "In 5p": 31, "La 4f": 6, "In 5s": 2, "Au 5d": 1, "the rest": 9}, "states_at_the_fermi_level_per_eV_per_atom_of_its_element": {"La 5d": 1.02, "La 4f": 0.12, "Au 5d": 0.059, "In 5s": 0.041, "In 5p": 0.5}}, "structure": {"cell": {"a": 7.983, "b": 3.782, "c": 10.281, "beta": 94.61}, "sites": [["La", "2m", 0.2499, 0, 0.5551], ["La", "2m", 0.3301, 0, 0.1277], ["Au", "2n", 0.4353, 0.5, 0.3628], ["In", "1b", 0, 0.5, 0], ["In", "2n", 0.0508, 0.5, 0.3011], ["In", "2n", 0.3066, 0.5, 0.8406]], "relaxed_in": "r²SCAN", "starting_structure": "a calculated one from the Alexandria database"}, "ground_state": {"method": "r²SCAN", "program": "our DFT code", "energy_above_hull_meV_per_atom": 89, "magnetic_order": "none"}, "notes_on_the_results": {"notes": ["Within 1.5 eV of the Fermi level the density of states, per eV and atom and averaged over about 0.1 eV, is highest (1.37) at the upper end of that range. Within 1.5 eV of the Fermi level it is lowest (0.54) at +1.15 eV."]}, "run_times": {"this_property": ["Our DFT code, r²SCAN single point with density of states (11 atoms, 180 k-points, 1,071-point k-mesh for the density of states): 35 s on 16 vCPUs (AMD EPYC)."]}}